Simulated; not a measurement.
{"formula": "Sc2TiRh5B2", "space_group": "P4/mbm", "property": "surface energy and work function", "of": {"face": "(3 1 1)", "termination": "half a plane of Rh, with ScRhB at 0.58 Å beneath it as cut"}, "method": {"name": "r²SCAN on a slab", "program": "dft", "known_error": "In our r²SCAN tests, work functions were 0.2 eV too low on average and up to 0.7 (37 faces of 16 crystals), and five elements' mean surface energies within 21% of measurement; compounds' are untested."}, "notes": ["The surface stress is rough: in our test on one face of a metal, it went from 0.8 to 1.9 N/m with the mesh and the thickness.", "The cut leaves half of one plane on each side, and a face that ends in a whole plane can have very different values.", "The slab is bare and stoichiometric. A learned potential (PET-OMat) chose its cut and starting positions, from which r²SCAN relaxed it. A reconstruction may have been missed, and no other thickness was tried."], "structure": {"cell": {"a": 9.279, "c": 3.109}, "sites": [["Sc", "4g", 0.1743, 0.6743, 0], ["Ti", "2a", 0, 0, 0], ["Rh", "2c", 0, 0.5, 0.5], ["Rh", "8j", 0.0712, 0.2175, 0.5], ["B", "4g", 0.3773, 0.8773, 0]], "relaxed_in": "r²SCAN", "starting_structure": "a calculated one from the Materials Cloud three-dimensional crystals database, as copied in the data set Massive Atomic Diversity", "slab": {"atoms": 100, "thickness_A": 10.7, "surface_cell": {"a": 9.79, "b": 13.16, "gamma": 103.0}}}, "values": {"surface_energy_J_per_m2": 2.21, "work_function_eV": 4.16, "tensile_surface_stress_averaged_over_directions_N_per_m": 2.2, "outer_atoms_move_out_from_slab_middle_A": {"Rh": -0.36}}, "ground_state": {"method": "r²SCAN", "program": "dft", "energy_above_hull_meV_per_atom": 0, "magnetic_order": "none"}, "notes_on_the_results": {"notes": ["The cut breaks 19.1 Sc–Rh (2.77 to 2.93 Å), 17.5 Rh–Rh (2.70 to 3.11 Å), 9.6 Rh–B (2.20 to 2.24 Å), 6.4 Ti–Rh (2.63 Å), 4.8 Sc–B (2.66 to 2.80 Å), 4.8 Sc–Ti (3.43 Å), 3.2 Sc–Sc (3.11 Å) and 1.6 Ti–Ti (3.11 Å) bonds per nm², for the two new faces together.", "Another cut of this face gives 2.22 J/m², as the mean of its two sides.", "Another cut of this face gives 2.22 J/m²."]}, "run_times": {"this_property": ["The learned potential PET-OMat, first guess at the structure, which DFT may not use (20 atoms): 13 s on 4 vCPUs (AMD EPYC).", "The learned potential PET-OMat, screening and relaxations of candidate slabs, 3 runs (at most 112 atoms): from 97 s (1 face) to 3.6 min (10 faces) on 16 vCPUs (AMD EPYC), summing to 7.4 min.", "r²SCAN relaxation in a fixed cell, 6 runs (cell with vacuum): from 55 s (40 atoms, 36 k-points, 6 steps) to 7.7 min (100 atoms, 12 k-points, 6 steps) on 16 vCPUs, summing to 18 min.", "r²SCAN single point, 9 runs: from 22 s (20 atoms, 900 k-points) to 6.0 min (100 atoms, 30 k-points, cell with vacuum) on 16 vCPUs (AMD EPYC), summing to 19 min.", "Together these used 12 vCPU-hours.", "These runs were for 6 cuts of its faces together."]}}